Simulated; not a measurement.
{"formula": "Eu2ScNbO7", "space_group": "Imma", "property": "orbital make-up of the electronic states", "method": {"name": "r²SCAN, with Löwdin's projections of the states", "program": "our DFT code", "known_error": "In our tests on 61 crystals, our DFT code and VASP agreed within 0.05 eV on a centre and 1 point on a share nine times in ten, but another choice of orbitals often changes a share by 10 to 60% of itself, and typically moves a centre by 0.1 eV, or by 0.3 for an early metal's d and 0.7 for a metal's p."}, "notes": ["Our DFT code projects the states on free atoms' orbitals, made orthogonal by Löwdin's method, and our own script averages over energy, so counts and shares are approximate.", "A shell's centre is the mean energy of the middle 80% of its filled states, over all its element's atoms, and its marks are the means around their 10% and 90% points. Its count includes its share of the bonds, so a formally empty shell has one too.", "What a shell has below the lowest energy that is counted, as in the 2s bands of N, O and F, is left out, so its count can be short.", "Energies are from the valence-band top, and states are counted down to −12 eV. A shell may have gaps between its marks, so its centre is a mean and needn't be a level. Weight in a distant band can pull a mark far out, and the centre too.", "The shares of the highest filled and the lowest empty state are means over any states that are degenerate with them. Those within 0.3 eV can differ, since a flatter band nearby can outweigh that state.", "The rest of the states lies in shells that aren't named, such as most elements' outer s, or in no orbital, as between the atoms. Most metals' empty p shells aren't projected on, so their neighbours' counts and shares take in part of that weight.", "The d shells of Eu and Sc are wide enough to take in part of the neighbours' states, so their weight in the filled states can be too high.", "These states are calculated without spin–orbit coupling, which would split Eu 4f.", "The remaining notes are on the crystal's structure and ground state.", "r²SCAN puts Eu's filled 4f levels too high, which narrows the gap of a compound of divalent Eu or closes it, and its volume can be 5% too small. It also binds trivalent Eu too weakly, by about 0.6 eV for each Eu atom beyond its usual error, in our test against measurement.", "Beside the open 4f shell of trivalent Ce, Eu or Yb, the gap in r²SCAN usually opens at the 4f levels, and was 4 to 8 times too narrow in our tests on five oxides.", "r²SCAN can choose the wrong magnetic order, or give one to a crystal that really has none."], "caution": "The crystal's structure or ground state is in some doubt; see the notes after the results.", "structure": {"cell": {"a": 7.321, "b": 7.473, "c": 10.441}, "sites": [["Eu", "4a", 0, 0, 0], ["Eu", "4c", 0.25, 0.25, 0.25], ["Sc", "4d", 0.25, 0.25, 0.75], ["Nb", "4b", 0, 0, 0.5], ["O", "4e", 0, 0.25, 0.1295], ["O", "4e", 0, 0.25, 0.4325], ["O", "4e", 0, 0.25, 0.8487], ["O", "16j", 0.199, 0.0338, 0.625]], "relaxed_in": "r²SCAN", "starting_structure": "a calculated one from the Alexandria database"}, "values": {"filled_shells": {"Eu 5d": {"electrons_per_atom": 1.1, "centre_eV": -3.23, "lower_mark_eV": -4.6, "upper_mark_eV": -1.6}, "Eu 4f": {"electrons_per_atom": 6.2, "centre_eV": -1.17, "lower_mark_eV": -2.1, "upper_mark_eV": -0.5}, "Sc 3d": {"electrons_per_atom": 1.2, "centre_eV": -2.83, "lower_mark_eV": -4.5, "upper_mark_eV": -1.4}, "Nb 4d": {"electrons_per_atom": 2.5, "centre_eV": -4.42, "lower_mark_eV": -5.4, "upper_mark_eV": -2.7}, "O 2p": {"electrons_per_atom": 4.9, "centre_eV": -2.63, "lower_mark_eV": -4.6, "upper_mark_eV": -1.1}}, "shares_within_0.3_eV_of_the_valence_band_top_percent": {"Eu 4f": 55, "O 2p": 40, "Eu 5d": 1, "Sc 3d": 1, "the rest": 2}, "shares_within_0.3_eV_of_the_conduction_band_bottom_percent": {"Eu 4f": 82, "O 2p": 15, "Eu 5d": 1, "the rest": 2}, "shares_of_the_highest_filled_state_percent": {"O 2p": 50, "Eu 4f": 48, "the rest": 2}, "shares_of_the_lowest_empty_state_percent": {"Eu 4f": 90, "O 2p": 8, "the rest": 3}, "other_spins_edge_below_the_valence_band_top_eV": 0.43, "other_spins_edge_above_the_conduction_band_bottom_eV": 2.71, "top_and_bottom_have_opposite_spins": false}, "ground_state": {"method": "r²SCAN", "program": "our DFT code", "energy_above_hull_meV_per_atom": 7, "magnetic_order": "ferromagnetic"}, "notes_on_the_results": {"notes": ["The remaining notes are on the crystal's structure and ground state.", "Its Eu has a moment of about 6 μB, which marks it as trivalent, or nearly so. The real trivalent ion has no moment in its ground state, since its orbital moment, which is left out here, cancels its spin. r²SCAN also puts its one empty majority-spin 4f level at or just above the Fermi level, which closes any real gap or makes it far too narrow."]}, "run_times": {"this_property": ["Our DFT code, r²SCAN single point with density of states (22 atoms, 5×5×5 k-mesh, 10×10×10 k-mesh for the density of states, spin-polarised): 3.0 min on 16 vCPUs (Intel Xeon)."]}}